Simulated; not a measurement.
{"formula": "Zr2Cr2Ge2C", "space_group": "C2/m", "property": "orbital make-up of the electronic states", "method": {"name": "r²SCAN, with Löwdin's projections of the states", "program": "our DFT code", "known_error": "In our tests on 61 crystals, our DFT code and VASP agreed within 0.05 eV on a centre and 1 point on a share nine times in ten, but another choice of orbitals often changes a share by 10 to 60% of itself, and typically moves a centre by 0.1 eV, or by 0.3 for an early metal's d and 0.7 for a metal's p."}, "notes": ["Our DFT code projects the states on free atoms' orbitals, made orthogonal by Löwdin's method, and our own script averages over energy, so counts and shares are approximate.", "A shell's centre is the mean energy of the middle 80% of its filled states, over all its element's atoms, and its marks are the means around their 10% and 90% points. Its count includes its share of the bonds, so a formally empty shell has one too.", "Energies are from the Fermi level, and states are counted down to −17 eV. A shell may have gaps between its marks, so its centre is a mean and needn't be a level. Weight in a distant band can pull a mark far out, and the centre too.", "Densities of states are of both spins, and are converged to about 5%, except beside narrow peaks and in dips. Those at the Fermi level are averaged over about 0.1 eV, so beside a steep edge they take in its tail.", "The rest of the states lies in shells that aren't named, such as most elements' outer s, or in no orbital, as between the atoms. Most metals' empty p shells aren't projected on, so their neighbours' counts and shares take in part of that weight.", "The remaining notes are on the crystal's structure and ground state.", "r²SCAN puts the magnetic metals Cr, Fe and Co too low in energy beside many of their compounds, so one that has been made can seem unstable, most of all where that element is among its competing phases.", "r²SCAN can give a metal moments that are too large, or that the real one lacks, and can choose the wrong order."], "structure": {"cell": {"a": 10.486, "b": 3.656, "c": 6.685, "beta": 123.76}, "sites": [["Zr", "4i", 0.4395, 0, 0.7227], ["Cr", "4i", 0.206, 0, 0.0803], ["Ge", "4i", 0.1433, 0, 0.6558], ["C", "2a", 0, 0, 0]], "relaxed_in": "r²SCAN", "starting_structure": "a calculated one from the Alexandria database"}, "values": {"filled_shells": {"Zr 4d": {"electrons_per_atom": 3.0, "centre_eV": -2.84, "lower_mark_eV": null, "upper_mark_eV": -0.6}, "Cr 3d": {"electrons_per_atom": 5.1, "centre_eV": -2.47, "lower_mark_eV": -5.1, "upper_mark_eV": -0.8}, "Ge 4s": {"electrons_per_atom": 1.3, "centre_eV": -9.71, "lower_mark_eV": -11.3, "upper_mark_eV": -6.0}, "Ge 4p": {"electrons_per_atom": 3.0, "centre_eV": -3.73, "lower_mark_eV": -6.5, "upper_mark_eV": -1.7}, "C 2p": {"electrons_per_atom": 3.3, "centre_eV": -4.0, "lower_mark_eV": -5.3, "upper_mark_eV": -2.1}}, "states_at_the_fermi_level_per_eV_per_atom": 0.6, "mean_states_per_eV_per_atom_in_ranges_from_the_fermi_level": {"−1.5 to 0 eV": 0.48, "−0.3 to 0 eV": 0.49, "0 to 0.3 eV": 0.66, "0 to 1.5 eV": 0.66}, "shares_at_the_fermi_level_percent": {"Cr 3d": 45, "Zr 4d": 40, "Ge 4p": 8, "C 2p": 2, "Ge 4s": 1, "the rest": 4}, "states_at_the_fermi_level_per_eV_per_atom_of_its_element": {"Zr 4d": 0.83, "Cr 3d": 0.95, "Ge 4s": 0.022, "Ge 4p": 0.17, "C 2p": 0.076}}, "ground_state": {"method": "r²SCAN", "program": "our DFT code", "energy_above_hull_meV_per_atom": 69, "magnetic_order": "antiferromagnetic"}, "notes_on_the_results": {"notes": ["Part of Zr 4d lies far down, among the s bands, which pull its lower mark down to −7.7 eV, so that isn't given as a value.", "Within 1.5 eV of the Fermi level the density of states, per eV and atom and averaged over about 0.1 eV, is highest (0.97) at the lower end of that range. Within 1.5 eV of the Fermi level it is lowest (0.21) at −0.45 eV."]}, "run_times": {"this_property": ["Our DFT code, r²SCAN single point with density of states (7 atoms, 11×11×11 k-mesh, 20×20×20 k-mesh for the density of states, spin-polarised): 5.9 min on 16 vCPUs (AMD EPYC)."]}}